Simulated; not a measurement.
{"formula": "CaIrPdGe2", "space_group": "I-4m2", "property": "Bader charges", "method": {"name": "r²SCAN, with Bader's analysis of the density", "program": "our DFT code", "known_error": "In our tests on over 100 crystals, our DFT code's and VASP's mean charges of an element differed by 0.01 e in the median, and by about 0.3 e at most, in perchlorates, where our DFT code's match a calculation with all the electrons."}, "notes": ["A Bader charge is not an oxidation state: in a salt it's usually smaller, and in an alloy it also counts how the atoms share the space.", "Our own script averages the atoms' charges, and gives any maximum of the density on a bond between two like atoms of a non-metal or metalloid to those atoms.", "Electrons between the atoms, as in an electride, count as an atom's unless the density has a maximum there.", "The values leave out spin–orbit coupling."], "structure": {"cell": {"a": 4.189, "c": 10.406}, "sites": [["Ca", "2a", 0, 0, 0], ["Ir", "2c", 0, 0.5, 0.25], ["Pd", "2d", 0, 0.5, 0.75], ["Ge", "4e", 0, 0, 0.3767]], "relaxed_in": "r²SCAN", "starting_structure": "a calculated one from the Alexandria database"}, "values": {"mean_charges_e": {"Ca": 1.44, "Ir": -0.94, "Pd": -0.5, "Ge": 0.0}, "mean_basin_volumes_Å3": {"Ca": 13.5, "Ir": 22.9, "Pd": 19.0, "Ge": 17.9}}, "ground_state": {"method": "r²SCAN", "program": "our DFT code", "energy_above_hull_meV_per_atom": 41, "magnetic_order": "none"}, "run_times": {"this_property": ["Our DFT code, r²SCAN single point with Bader charges (5 atoms, 972 k-points): 22 s on 4 vCPUs (AMD EPYC)."]}}